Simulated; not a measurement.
{"formula": "Na2LiNpBr6", "space_group": "R3", "property": "relaxed structure and formation energy", "method": {"name": "r²SCAN+rVV10", "program": "dft", "known_error": "On compounds of Pa to Cm in our tests, with or without rVV10, it missed over 50 measured formation enthalpies by 0.07 to 0.08 eV per atom and 147 volumes by 2.2% on average."}, "notes": ["A learned potential took the relaxation's first steps, and DFT finished it. No distortion of lower symmetry was looked for, except any that an order of spins or orbitals brings, so the crystal may be unstable against one.", "The values with spin–orbit coupling rest on a further run, with no atom moved and the spins started along c. All the others leave it out. With Pa to Cm we haven't tested the coupling's effect on the formation energy against measurement, and it can differ much between functionals and between programs.", "The hull is built from a list of measured and predicted phases of these elements, in the same method. Most of those were relaxed by a learned potential and then loosely by DFT, which in a few left the potential's cell as it was.", "In our tests the cohesive energies of Th to Cm missed by up to 1 eV per atom.", "A label such as Na1 counts that element's sites, in the structure's order.", "The formation energy is relative to bcc Na, bcc Li, α-Np and solid Br₂.", "Our list of phases has no other structure of this formula, so none was compared.", "A partly filled 5f shell has several states in r²SCAN, and a calculation can end in one that is up to 0.1 eV per atom above the lowest, with another gap and another ranking of the magnetic orders.", "The moments on neptunium are the spins alone, without the orbital moment, which opposes the spin and is usually as large or larger. The real moments on neptunium, and their order, may be quite different, or they may vanish.", "Neptunium has no stable isotope, so this crystal is radioactive.", "r²SCAN+rVV10 can choose the wrong magnetic order, or give one to a crystal that really has none."], "caution": "Some of these results are doubtful; see the notes after them.", "values": {"formation_energy_eV_per_atom": -1.799, "energy_above_hull_meV_per_atom": 49, "cohesive_energy_eV_per_atom": 3.57, "band_gap_eV": 1.89, "gap_is_direct": false, "least_direct_gap_eV": 1.9, "density_g_per_cm3": 4.34, "volume_Å3_per_atom": 29.42, "magnetic_order": "ferromagnetic", "kind_of_order_is_decided_in_this_method": false, "net_moment_μB_per_formula_unit": 4.0, "formation_energy_with_spin_orbit_eV_per_atom": -1.774, "band_gap_with_spin_orbit_eV": 1.85, "dimensions_of_bonding": 3, "is_polar": true, "nearest_neighbours_Å": {"Li–Br": 2.7, "Na–Br": 2.87, "Np–Br": 2.87}, "neighbours": {"Na1": "6 Br (3 at 2.90 and 3 at 3.00 Å) [NaBr₆ octahedron, angles 78 to 100°]", "Na2": "6 Br (3 at 2.87 and 3 at 3.02 Å) [NaBr₆ octahedron, angles 81 to 104°]", "Li": "6 Br (3 at 2.70 and 3 at 2.87 Å) [LiBr₆ octahedron, angles 83 to 98°]", "Np": "6 Br (3 at 2.87 and 3 at 2.92 Å) [NpBr₆ octahedron, angles 85 to 94°]", "Br1": "1 Li at 2.70 Å, 2 Na at 2.90 and 3.02 Å and 1 Np at 2.92 Å", "Br2": "2 Na at 2.87 and 3.00 Å, 1 Np at 2.87 Å and 1 Li at 2.87 Å"}, "shortest_distances_of_other_pairs_Å": {"Na–Np": 3.82, "Na–Li": 3.91}, "lowest_mixture_of_other_formulas": [{"formula": "NaBr", "space_group": "Fm-3m", "share_of_atoms": 0.4, "formation_energy_eV_per_atom": -1.8, "structure_is_from": "the Materials Project"}, {"formula": "NpBr3", "space_group": "P6_3/m", "share_of_atoms": 0.4, "formation_energy_eV_per_atom": -1.952, "structure_is_from": "the Materials Project"}, {"formula": "LiBr", "space_group": "Fm-3m", "share_of_atoms": 0.2, "formation_energy_eV_per_atom": -1.736, "structure_is_from": "the Materials Project"}], "energy_above_that_mixture_meV_per_atom": 49}, "structure": {"cell": {"a": 7.196, "c": 19.681}, "sites": [["Na", "3a", 0, 0, 0], ["Na", "3a", 0, 0, 0.4978], ["Li", "3a", 0, 0, 0.1986], ["Np", "3a", 0, 0, 0.692], ["Br", "9b", 0.0287, 0.6877, 0.2654], ["Br", "9b", 0.0391, 0.3536, 0.7707]], "relaxed_in": "r²SCAN+rVV10", "before_relaxation": {"source": "a calculated one from the Alexandria database", "space_group": "R3", "cell": {"a": 7.343, "c": 19.958}, "sites": [["Na", "3a", 0, 0, 0], ["Na", "3a", 0, 0, 0.497], ["Li", "3a", 0, 0, 0.2007], ["Np", "3a", 0, 0, 0.6934], ["Br", "9b", 0.0378, 0.694, 0.2684], ["Br", "9b", 0.0447, 0.349, 0.7723]]}}, "notes_on_the_results": {"notes": ["Through its 6 Br, Na1 shares a face with 1 Li, edges with 3 Np, and corners with 6 Na (Na–Br–Na 128°) and 3 Li. Through its 6 Br, Na2 shares a face with 1 Np, edges with 3 Li, and corners with 6 Na (Na–Br–Na 128°) and 3 Np. Through its 6 Br, Li shares a face with 1 Na, edges with 3 Na, and corners with 3 Na and 6 Np. Through its 6 Br, Np shares a face with 1 Na, edges with 3 Na, and corners with 3 Na and 6 Li.", "The magnetic order is undecided, since the lowest states are too close to rank with confidence. The spins lie 7.2 Å or more apart and hardly couple, so they would be paramagnetic at all but the lowest temperatures.", "The band gap is indirect, from Γ to the zone-boundary point k = (0, 0, 1.5). Both edges of the gap belong to the majority spin. The least direct gap within one spin lies at Γ. r²SCAN puts the filled 5f levels of neptunium too high and the empty ones too low, so the real gap may be much wider than r²SCAN's, as it was by 1.5 to 2 eV in our tests of three dioxides. Here k is in the reciprocal axes of the conventional cell."]}, "run_times": {"relaxation_and_ground_state": ["The learned potential PET-OMat, first guess at the structure, which DFT may not use (10 atoms): 8 s on 4 vCPUs (AMD EPYC).", "r²SCAN+rVV10 single point, 3 runs (10 atoms, spin-polarised): from 48 s (50 k-points, light settings) to 2.9 min (50 k-points) on 4 vCPUs (Intel Xeon), summing to 4.6 min.", "r²SCAN+rVV10 single point, 6 runs (spin-polarised): from 23 s (20 atoms, 25 k-points, light settings) to 13 min (20 atoms, 100 k-points) on 16 vCPUs, summing to 20 min.", "r²SCAN+rVV10 relaxation, with its SCF unconverged (10 atoms, 50 k-points, spin-polarised): 1.9 min on 16 vCPUs (Intel Xeon).", "r²SCAN+rVV10 relaxation (10 atoms, 50 k-points, spin-polarised, 7 steps): 7.2 min on 16 vCPUs (Intel Xeon).", "r²SCAN+rVV10 single point with band energies, 2 runs (10 atoms, 200 k-points, spin-polarised): 4.2 min (bands at 18 k-points) and 4.2 min (bands at 42 k-points) on 16 vCPUs (Intel Xeon).", "r²SCAN+rVV10 single point with band energies (10 atoms, 25 k-points, bands at 13 k-points, spin-polarised): 7.5 min on 4 vCPUs (Intel Xeon).", "r²SCAN+rVV10+SOC single point with band energies (10 atoms, 25 k-points, bands at 13 k-points): 1.9 min on 16 vCPUs (Intel Xeon).", "Together these used 11 vCPU-hours."]}}